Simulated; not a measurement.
{"formula": "Fe6NiGe", "space_group": "C2/m", "property": "magnetocrystalline anisotropy and orbital moments", "method": {"name": "r²SCAN with spin–orbit coupling, in the projected form, by second variation, summed by tetrahedra, without the spins' canting", "program": "dft", "known_error": "On 20 ferromagnetic metals in our tests, given their measured structures and orders, it had the measured easy direction for 16 and the anisotropy constant within a factor of two for 10, but another order can reverse its sign. r²SCAN has no unique form for spins that can tilt. On 60 random magnets with small cells, in the DFT code but with smearing, older PAW data and coarser k-meshes, the spin–orbit part in its multicollinear form, which we trust less, differed from the projected form's by a median of 21%, and had the other sign for 6."}, "notes": ["The anisotropy field is 2K/M, the magnetic hardness is √(K/μ₀M²), and the bound on the energy product is for a coercivity as large as that field.", "The anisotropy is for 0 K, and includes the dipolar energy. We haven't tested the orbital moments against measurements.", "An element's sites are numbered as they come in the structure.", "The remaining notes are on the crystal's structure and ground state.", "r²SCAN puts the magnetic metals Cr, Fe and Co too low in energy beside many of their compounds, so one that has been made can seem unstable, most of all where that element is among its competing phases.", "r²SCAN can give a metal moments that are too large, or that the real one lacks, and can choose the wrong order."], "caution": "The crystal's structure or ground state is in some doubt; see the notes after the results.", "structure": {"cell": {"a": 7.172, "b": 3.968, "c": 7.224, "beta": 112.27}, "sites": [["Fe", "4i", 0.1237, 0, 0.3685], ["Fe", "4i", 0.2468, 0, 0.7457], ["Fe", "4i", 0.3745, 0, 0.1194], ["Ni", "2a", 0, 0, 0], ["Ge", "2d", 0, 0.5, 0.5]], "relaxed_in": "r²SCAN", "starting_structure": "a calculated one from the Alexandria database"}, "values": {"anisotropy_constant_MJ_per_m3": 0.54, "anisotropy_energy_meV_per_magnetic_atom": 0.046, "easy_axis": "[0.19 0 1]", "hard_axis": "b", "direction_is_clear_of_the_k_point_error": true, "anisotropy_field_T": 0.64, "magnetic_hardness_parameter": 0.39, "bound_on_the_energy_product_kJ_per_m3": 745, "spin_magnetisation_T": 2.1, "orbital_moments_μB": {"spins along [0.19 0 1]": {"Fe1": 0.068, "Fe2": 0.044, "Fe3": 0.067, "Ni": 0.072}, "spins along [1 0 0.21]": {"Fe1": 0.064, "Fe2": 0.044, "Fe3": 0.061, "Ni": 0.066}}}, "ground_state": {"method": "r²SCAN", "program": "dft", "energy_above_hull_meV_per_atom": 68, "magnetic_order": "ferromagnetic"}, "notes_on_the_results": {"notes": ["Spin–orbit coupling is added to the collinear state by second variation. In r²SCAN the spin moments within atomic spheres are Fe1 2.66, Fe2 2.70, Fe3 2.99, Ni 1.12, Ge −0.06 μB. The magnetic atoms are taken to be those of Fe1, Fe2, Fe3 and Ni.", "The easiest direction is [0.19 0 1]. Spins along [1 0 0.21] cost 0.046 meV per magnetic atom more, and along b, the hardest, 0.050. The barrier between the first two is K = 0.54 MJ/m³, to within about 0.01 from the k-points and how they are summed.", "In meV per magnetic atom, the energy along [1 0 0.21] less that along [0.19 0 1] is made of +0.048 from spin–orbit coupling in second variation with smearing, +0.000 from removing the smearing and −0.002 from the dipolar fields between the atoms (without a sample's shape). Half the change in each element's spin–orbit energy is Fe +0.030, Ni +0.018, Ge +0.000. That splits what two elements cause together equally between them, and would add up to the first part if second order were exact.", "Orbital moments are means over a site's atoms, projected on orthogonalised (Löwdin) atomic orbitals, in second variation, and positive where parallel to the atom's spin.", "The dipolar part is summed over the spin density of the run without spin–orbit coupling. It leaves out each atom's field on itself, taking an atom to be all the points that lie nearest to it.", "In its projected form, r²SCAN sees the spin density only along the direction that is being tested, so a tilt of the spins away from that direction has no exchange field. Symmetry lets the spins cant when they lie along some of these directions. The projected form leaves out the energy of that canting, which can exceed the whole anisotropy, and reverse its sign.", "The finest k-mesh has 4,000 points. The directions' energies are summed on it by tetrahedra, which have no smearing but converge more slowly with the k-mesh. The density, the spin and orbital moments and the elements' shares have a Gaussian smearing of 0.1 eV. The PAW data and the cutoff, of 561 eV, are the defaults of the DFT code.", "The remaining notes are on the crystal's structure and ground state.", "Started from a learned potential's guess instead, DFT relaxes the crystal into another form, with space group C2/m and 11.87 Å³ per atom, which is 19 meV per atom lower, and which the energy above the hull doesn't count."]}, "run_times": {"this_property": ["r²SCAN single point (8 atoms, 500 k-points, spin-polarised): 17 s on 8 vCPUs (Intel Xeon).", "NumPy and SciPy, dipolar sum over the spin density: 2 s on 8 vCPUs (Intel Xeon).", "r²SCAN single point with force-theorem magnetic anisotropy, continued from the converged state (8 atoms, 500 k-points, 4,000-point k-mesh for the non-self-consistent bands, spin-polarised): 3.1 min on 8 vCPUs (Intel Xeon).", "Together these used 27 vCPU-minutes."]}}